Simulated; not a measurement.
{"material": "amorphous B₂Ti₂O₇ on AlGaAs₂", "family": "amorphous insulators on silicon, germanium and other cubic channels", "design": {"channel": "AlGaAs2", "host": "B", "guest": "Ti", "share": 0.5, "nitrogen": 0}, "what": "one cell of amorphous B₂Ti₂O₇", "formula": "Ti20B20O70", "method": "Quenched from the melt with the learned potential PET-MAD, which also gave the vibrations, and relaxed with its cell in r²SCAN (our DFT code). The gap with vibrations is from one snapshot, so its difference from the gap at rest is noisy. A gap is at Γ. It passes over one filled level for every 20 anions, and up to as many empty ones that are spread over fewer than ten atoms. The optical permittivity is from r²SCAN in VASP.", "check_against_measurements": {"summary": "This method failed its check, against internal photoemission from one group on 12 channels and photoemission from seven groups on silicon. Between channels, a change in the insulator's conduction edge over the channel's valence edge was 0.68 eV off (root mean square), where 0.5 was allowed and predicting no change gives 0.70. A change of insulator was 0.69 eV off for electrons, against 0.64, and 0.87 for holes, against 0.92. Without silica, both were about twice as far off as predicting no change. Against internal photoemission, the conduction edges of insulators other than silica lay 0.5 eV too low on silicon, on average, and 0.5 eV too high on germanium. Barriers for holes were 0.7 eV too high on average, and Al₂O₃'s and HfO₂'s on silicon 0.9 to 2.3 eV too high. Nine of the alloy channels weren't compared, SiGe among them. The channel's gap, which the barrier for electrons subtracts, is unchecked, as are the density, the permittivity and the bonds.", "properties": {}}, "caveats": ["By our own rule, a cell is partly crystallised if its cations' strongest Bragg peak is over half a perfect crystal's. Glassy ones have 0.15 to 0.4 of it, and some lie between.", "The hybrid's gaps of these glasses can miss those of real films by about 2 eV either way. Silica's is 9.9 eV against a measured 8.9 (Afanas'ev and Stesmans, 2000)."], "quench_ps": 13.8, "partly_crystallised": false, "density_g_cm3": 2.395, "optical_permittivity_zz": 3.053, "gap_ev": {"r2scan": 3.692, "hse06": 4.89, "dielectric_dependent_pbe0": 6.441, "dielectric_dependent_pbe0_with_vibrations": 6.307}, "cations": {"B": {"anions_around": 3.05, "median_bond_angstrom": 1.364}, "Ti": {"anions_around": 4.9, "median_bond_angstrom": 1.855}}, "largest_force_left_ev_angstrom": 0.019, "structure_from_learned_potential": {"lattice_angstrom": [[11.682, 0.0, 0.0], [0.0, 11.682, 0.0], [0.0, 0.0, 11.682]], "sites_fractional": [["B", 0.0032, 0.8248, 0.1895], ["O", 0.5048, 0.2668, 0.0231], ["O", 0.4194, 0.6946, 0.1071], ["B", 0.6518, 0.5513, 0.5155], ["O", 0.1784, 0.1011, 0.6577], ["O", 0.4108, 0.0965, 0.6617], ["O", 0.4432, 0.7892, 0.4664], ["Ti", 0.1803, 0.9528, 0.3147], ["O", 0.9196, 0.8373, 0.2742], ["O", 0.983, 0.2945, 0.2169], ["O", 0.2544, 0.5118, 0.0224], ["O", 0.1116, 0.8588, 0.2123], ["O", 0.5216, 0.164, 0.5121], ["O", 0.5963, 0.708, 0.8079], ["Ti", 0.7265, 0.31, 0.7508], ["B", 0.5557, 0.215, 0.4095], ["Ti", 0.4695, 0.9707, 0.2171], ["O", 0.0926, 0.3484, 0.6307], ["B", 0.5699, 0.4873, 0.7012], ["Ti", 0.0774, 0.9754, 0.5974], ["O", 0.0109, 0.1445, 0.0855], ["B", 0.5266, 0.155, 0.0499], ["B", 0.2287, 0.9791, 0.9548], ["O", 0.0498, 0.7457, 0.8604], ["Ti", 0.6502, 0.0446, 0.6047], ["O", 0.3966, 0.686, 0.85], ["O", 0.7437, 0.9615, 0.695], ["O", 0.126, 0.4465, 0.8183], ["O", 0.6921, 0.5003, 0.4187], ["Ti", 0.0116, 0.1846, 0.3591], ["Ti", 0.5294, 0.5601, 0.144], ["O", 0.9314, 0.5201, 0.8787], ["O", 0.49, 0.5198, 0.9869], ["O", 0.4688, 0.889, 0.0842], ["B", 0.6768, 0.0364, 0.9604], ["B", 0.8271, 0.7673, 0.2684], ["O", 0.0383, 0.1335, 0.5041], ["Ti", 0.3006, 0.985, 0.7132], ["O", 0.478, 0.2695, 0.3459], ["O", 0.4866, 0.5656, 0.7157], ["O", 0.8675, 0.3592, 0.7122], ["Ti", 0.9279, 0.6761, 0.8101], ["B", 0.8851, 0.6945, 0.0739], ["O", 0.1133, 0.0945, 0.2802], ["O", 0.9368, 0.9214, 0.6465], ["B", 0.9449, 0.2302, 0.1212], ["B", 0.7867, 0.2125, 0.9867], ["Ti", 0.1715, 0.1618, 0.1042], ["Ti", 0.6933, 0.7751, 0.9099], ["O", 0.6771, 0.1863, 0.6841], ["B", 0.1655, 0.4032, 0.3602], ["O", 0.9767, 0.7749, 0.088], ["O", 0.574, 0.8983, 0.3008], ["Ti", 0.485, 0.3815, 0.9192], ["Ti", 0.3282, 0.64, 0.9837], ["B", 0.8371, 0.8921, 0.6988], ["O", 0.2433, 0.0322, 0.0587], ["Ti", 0.2005, 0.3919, 0.9364], ["O", 0.132, 0.9256, 0.4569], ["O", 0.0375, 0.4196, 0.0291], ["O", 0.8777, 0.5068, 0.2836], ["O", 0.7578, 0.7365, 0.3564], ["O", 0.9377, 0.5759, 0.0773], ["O", 0.9677, 0.5918, 0.6821], ["O", 0.5621, 0.9231, 0.5531], ["O", 0.6203, 0.6609, 0.5199], ["O", 0.8598, 0.1543, 0.3488], ["O", 0.1834, 0.2421, 0.9756], ["O", 0.6706, 0.5004, 0.1621], ["O", 0.6428, 0.4763, 0.6117], ["O", 0.3476, 0.3678, 0.8668], ["O", 0.5718, 0.0857, 0.9652], ["Ti", 0.1614, 0.2318, 0.564], ["O", 0.7733, 0.0963, 0.9903], ["O", 0.1294, 0.9174, 0.9355], ["Ti", 0.5797, 0.7604, 0.3936], ["Ti", 0.3651, 0.3424, 0.2738], ["O", 0.3333, 0.9678, 0.295], ["O", 0.8056, 0.7016, 0.1706], ["O", 0.8292, 0.7036, 0.9614], ["O", 0.8235, 0.7907, 0.7625], ["O", 0.2782, 0.4178, 0.38], ["O", 0.7418, 0.2771, 0.9015], ["O", 0.2654, 0.2565, 0.1935], ["O", 0.6017, 0.7366, 0.0381], ["O", 0.3068, 0.9906, 0.8693], ["O", 0.3879, 0.8729, 0.6466], ["O", 0.8457, 0.2668, 0.0719], ["B", 0.4121, 0.1658, 0.5694], ["B", 0.499, 0.7788, 0.0748], ["O", 0.6657, 0.208, 0.3709], ["O", 0.6889, 0.9253, 0.9284], ["O", 0.7463, 0.0613, 0.4862], ["O", 0.5067, 0.1125, 0.1562], ["B", 0.1287, 0.8017, 0.9281], ["O", 0.567, 0.651, 0.2819], ["B", 0.9697, 0.5047, 0.9869], ["B", 0.461, 0.8619, 0.5572], ["Ti", 0.0009, 0.4441, 0.723], ["B", 0.4923, 0.6562, 0.7917], ["O", 0.1106, 0.3095, 0.4085], ["O", 0.4339, 0.4589, 0.2], ["O", 0.2118, 0.7393, 0.9805], ["O", 0.1102, 0.4777, 0.2882], ["B", 0.757, 0.1412, 0.4026], ["O", 0.321, 0.2291, 0.5337], ["O", 0.5867, 0.4028, 0.7849], ["Ti", 0.9896, 0.4565, 0.1964], ["Ti", 0.7325, 0.572, 0.2863], ["O", 0.1695, 0.8958, 0.6858]]}, "structure_after_r2scan": {"lattice_angstrom": [[11.621, -0.015, 0.128], [-0.015, 11.572, 0.022], [0.128, 0.022, 11.827]], "sites_fractional": [["B", 0.9907, 0.8161, 0.1986], ["O", 0.5086, 0.2599, 0.0184], ["O", 0.4179, 0.6866, 0.096], ["B", 0.6351, 0.5428, 0.5132], ["O", 0.1802, 0.1236, 0.6487], ["O", 0.406, 0.117, 0.6468], ["O", 0.4275, 0.7936, 0.4691], ["Ti", 0.1739, 0.9458, 0.3201], ["O", 0.9018, 0.8227, 0.2795], ["O", 0.9951, 0.2905, 0.2116], ["O", 0.2299, 0.5351, 0.9288], ["O", 0.0983, 0.8502, 0.2266], ["O", 0.5266, 0.1683, 0.4976], ["O", 0.6193, 0.6948, 0.7974], ["Ti", 0.7337, 0.2981, 0.752], ["B", 0.5711, 0.2358, 0.4086], ["Ti", 0.4673, 0.9665, 0.2177], ["O", 0.108, 0.3705, 0.6229], ["B", 0.5731, 0.4762, 0.7063], ["Ti", 0.0747, 0.993, 0.598], ["O", 0.0505, 0.1548, 0.0737], ["B", 0.5321, 0.1499, 0.0547], ["B", 0.2381, 0.0009, 0.9558], ["O", 0.0626, 0.7615, 0.8681], ["Ti", 0.6498, 0.0394, 0.5956], ["O", 0.4185, 0.7044, 0.8447], ["O", 0.7353, 0.9458, 0.683], ["O", 0.089, 0.3454, 0.8334], ["O", 0.6762, 0.4944, 0.4156], ["Ti", 0.0115, 0.1867, 0.3552], ["Ti", 0.4914, 0.5412, 0.1529], ["O", 0.9563, 0.5231, 0.8835], ["O", 0.4586, 0.5047, 0.991], ["O", 0.468, 0.8834, 0.0883], ["B", 0.6865, 0.0294, 0.9666], ["B", 0.8084, 0.7538, 0.2658], ["O", 0.0383, 0.1455, 0.5034], ["Ti", 0.2965, 0.0087, 0.7105], ["O", 0.507, 0.3201, 0.3655], ["O", 0.4892, 0.5534, 0.7317], ["O", 0.8678, 0.3654, 0.7043], ["Ti", 0.9487, 0.6812, 0.8129], ["B", 0.8801, 0.6901, 0.0746], ["O", 0.1111, 0.0893, 0.2807], ["O", 0.9342, 0.9354, 0.6427], ["B", 0.9724, 0.2302, 0.1097], ["B", 0.8062, 0.1992, 0.986], ["Ti", 0.2011, 0.1687, 0.1342], ["Ti", 0.7019, 0.7718, 0.9051], ["O", 0.6834, 0.1809, 0.6747], ["B", 0.1472, 0.4239, 0.3689], ["O", 0.9705, 0.7712, 0.0953], ["O", 0.5645, 0.8887, 0.3018], ["Ti", 0.4756, 0.3701, 0.9154], ["Ti", 0.3312, 0.6467, 0.96], ["B", 0.838, 0.8909, 0.6944], ["O", 0.2644, 0.0478, 0.0591], ["Ti", 0.1985, 0.3807, 0.9302], ["O", 0.1335, 0.9305, 0.4656], ["O", 0.0527, 0.4274, 0.0392], ["O", 0.8541, 0.4872, 0.2709], ["O", 0.7333, 0.72, 0.3492], ["O", 0.9328, 0.5718, 0.0797], ["O", 0.9958, 0.5921, 0.6955], ["O", 0.5498, 0.9285, 0.5499], ["O", 0.5954, 0.6511, 0.5183], ["O", 0.8655, 0.1424, 0.3404], ["O", 0.2369, 0.2908, 0.0499], ["O", 0.636, 0.4843, 0.1634], ["O", 0.6357, 0.4678, 0.6092], ["O", 0.3435, 0.3438, 0.8549], ["O", 0.5805, 0.0765, 0.9752], ["Ti", 0.1629, 0.2482, 0.5517], ["O", 0.781, 0.0867, 0.0081], ["O", 0.1382, 0.9372, 0.9442], ["Ti", 0.5589, 0.7473, 0.3909], ["Ti", 0.3576, 0.3422, 0.3278], ["O", 0.3257, 0.9618, 0.2911], ["O", 0.7915, 0.6923, 0.166], ["O", 0.8348, 0.7019, 0.9603], ["O", 0.8392, 0.7909, 0.7608], ["O", 0.2554, 0.4405, 0.4037], ["O", 0.7624, 0.2538, 0.8938], ["O", 0.285, 0.2311, 0.2569], ["O", 0.6021, 0.7397, 0.0238], ["O", 0.3082, 0.0207, 0.8639], ["O", 0.3736, 0.8879, 0.6444], ["O", 0.8732, 0.2605, 0.0578], ["B", 0.4147, 0.1757, 0.549], ["B", 0.4987, 0.7733, 0.069], ["O", 0.6793, 0.2167, 0.3661], ["O", 0.7023, 0.9252, 0.9173], ["O", 0.7421, 0.0534, 0.4729], ["O", 0.5106, 0.1118, 0.1623], ["B", 0.1414, 0.8209, 0.9311], ["O", 0.5364, 0.6383, 0.2828], ["B", 0.982, 0.507, 0.9927], ["B", 0.4469, 0.8693, 0.5555], ["Ti", 0.0062, 0.4335, 0.732], ["B", 0.5097, 0.6543, 0.7899], ["O", 0.0932, 0.3223, 0.4056], ["O", 0.3882, 0.4478, 0.2115], ["O", 0.2303, 0.7621, 0.9774], ["O", 0.0937, 0.4954, 0.2941], ["B", 0.7602, 0.1367, 0.3939], ["O", 0.3262, 0.2363, 0.4994], ["O", 0.5954, 0.3921, 0.7891], ["Ti", 0.9833, 0.4553, 0.198], ["Ti", 0.7099, 0.5568, 0.2778], ["O", 0.1605, 0.9226, 0.6978]]}, "run_times": ["r²SCAN and HSE06 on the channel's crystal in our DFT code (8 atoms): 41 s on 16 vCPUs (AMD EPYC).", "melt, quench and vibrations of the glass with PET-MAD, 6 runs (110 atoms): 1,914 to 2,860 s each on 4 vCPUs (AMD EPYC).", "r²SCAN relaxation of the glass in our DFT code, 6 runs (110 atoms): 242 to 987 s each on 16 vCPUs (AMD EPYC, Intel Xeon).", "levels of the glass in our DFT code, once with HSE06 and twice with dielectric-dependent PBE0, 6 runs (110 atoms): 272 to 730 s each on 16 vCPUs (AMD EPYC, Intel Xeon).", "melt and quench of the insulator on the channel with PET-MAD, 10 runs (243 atoms): 1,064 to 1,293 s each on 16 vCPUs (AMD EPYC).", "r²SCAN relaxation of the stack in our DFT code, 10 runs (243 atoms): 284 to 983 s each on 16 vCPUs (Intel Xeon)."]}